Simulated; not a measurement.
{"formula": "MgAg6Al5", "space_group": "Cmmm", "property": "orbital make-up of the electronic states", "method": {"name": "r²SCAN, with Löwdin's projections of the states", "program": "our DFT code", "known_error": "In our tests on 61 crystals, our DFT code and VASP agreed within 0.05 eV on a centre and 1 point on a share nine times in ten, but another choice of orbitals often changes a share by 10 to 60% of itself, and typically moves a centre by 0.1 eV, or by 0.3 for an early metal's d and 0.7 for a metal's p."}, "notes": ["Our DFT code projects the states on free atoms' orbitals, made orthogonal by Löwdin's method, and our own script averages over energy, so counts and shares are approximate.", "A shell's centre is the mean energy of the middle 80% of its filled states, over all its element's atoms, and its marks are the means around their 10% and 90% points. Its count includes its share of the bonds, so a formally empty shell has one too.", "Energies are from the Fermi level, and states are counted down to −12 eV, or −17 for Al 3p. A shell may have gaps between its marks, so its centre is a mean and needn't be a level. Weight in a distant band can pull a mark far out, and the centre too.", "Densities of states are of both spins, and are converged to about 5%, except beside narrow peaks and in dips. Those at the Fermi level are averaged over about 0.1 eV, so beside a steep edge they take in its tail."], "caution": "Some of these results are doubtful; see the notes after them.", "values": {"filled_shells": {"Ag 4d": {"electrons_per_atom": 9.8, "centre_eV": -5.96, "lower_mark_eV": -7.1, "upper_mark_eV": -4.7}, "Al 3p": {"electrons_per_atom": 2.6, "centre_eV": -3.98, "lower_mark_eV": -7.9, "upper_mark_eV": -0.8}}, "states_at_the_fermi_level_per_eV_per_atom": 0.28, "mean_states_per_eV_per_atom_in_ranges_from_the_fermi_level": {"−1.5 to 0 eV": 0.26, "−0.3 to 0 eV": 0.28, "0 to 0.3 eV": 0.33, "0 to 1.5 eV": 0.33}, "shares_at_the_fermi_level_percent": {"Al 3p": 43, "Ag 4d": 11, "the rest": 46}, "states_at_the_fermi_level_per_eV_per_atom_of_its_element": {"Ag 4d": 0.06, "Al 3p": 0.29}}, "structure": {"cell": {"a": 4.127, "b": 12.422, "c": 7.775}, "sites": [["Mg", "2a", 0, 0, 0], ["Ag", "4l", 0, 0.5, 0.2545], ["Ag", "8n", 0, 0.1673, 0.2549], ["Al", "2d", 0, 0, 0.5], ["Al", "4i", 0, 0.3278, 0], ["Al", "4j", 0, 0.3328, 0.5]], "relaxed_in": "r²SCAN", "starting_structure": "a calculated one from the Alexandria database"}, "ground_state": {"method": "r²SCAN", "program": "our DFT code", "energy_above_hull_meV_per_atom": 63, "magnetic_order": "none"}, "notes_on_the_results": {"notes": ["Within 1.5 eV of the Fermi level the density of states, per eV and atom and averaged over about 0.1 eV, is highest (0.35) at the upper end of that range. Within 1.5 eV of the Fermi level it is lowest (0.23) at −0.55 eV.", "The rest of the states lies in shells that aren't named, such as most elements' outer s, or in no orbital, as between the atoms. At the Fermi level it is so large that the named shells are a poor description. Most metals' empty p shells aren't projected on, so their neighbours' counts and shares take in part of that weight."]}, "run_times": {"this_property": ["Our DFT code, r²SCAN single point with density of states (12 atoms, 405 k-points, 2,601-point k-mesh for the density of states): 34 s on 16 vCPUs (AMD EPYC)."]}}